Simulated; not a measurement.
{"property": "hyperfine couplings of a paramagnetic defect, as ESR and ENDOR would see them", "host": "crystalline InGaZnO₄, with Ga and Zn ordered in rows", "formula": "InGaZnO4", "defect": "Li on a site of Zn next to an interstitial H", "symbol": "Li_Zn–H_i", "charge": 1, "spin_S": "1/2", "method": "Every coupling is calculated by DFT, and not measured, in the plane-wave PAW program VASP 6.6.1 (a patched build), with the tensors as in Szász, Hornos, Marsman and Gali (Phys. Rev. B 88, 075202). Each is under its method's name: the screened hybrid HSE06; DD-PBE0, an unscreened hybrid with a share of 1/ε∞ = 0.247 of exact exchange (with ε∞ from r²SCAN in our DFT code); the meta-GGA r²SCAN; or the GGA PBEsol. With less exact exchange a trapped carrier tends to spread further. The cell has 168 sites, on r²SCAN's lattice from our DFT code, with the Γ point alone, a cutoff of 435 eV and the PAW files Ga_d_GW, H, In_d, Li_sv_GW, O and Zn_GW. The starting structure and the spin came from an earlier search over sites, shapes and spins, in r²SCAN and HSE06 in our DFT code. HSE06 relaxed it at that spin, aiming at forces under 0.05 eV/Å. Each method was then made self-consistent at that one structure and spin, from HSE06's orbitals. The contact term includes VASP's perturbative term for the core's polarisation at O, which VASP finds with a GGA's potential in every method. It leaves out the frozen core's polarisation at Ga, In and Zn. The calculation is scalar-relativistic, with no spin–orbit coupling, and so has no g shift and no orbital term. It has no vibrations either. Nuclear spins, moments and abundances are from EasySpin's table, after Stone (IAEA INDC(NDS)-0658 and 0650). For Zn the quadrupole moment is from Stone's later table (INDC(NDS)-0833).", "lab_check": "For nuclei other than transition-metal guests' own, the method passed its check against 73 measured couplings of 45 centres: HSE06's median error in a coupling's size was 7%, with 65 within 30%. DD-PBE0's was 7%, r²SCAN's 10% and PBEsol's 19%. HSE06's median error in 16 measured quadrupole couplings' sizes was 8%, and 58 of 71 centres had the point group of their source's model. Signs weren't checked, and many of the measured values were read from abstracts or from others' tables. Another 8 measured centres have no finished calculation.", "known_error": "In tests in HSE06 on a few centres, the largest coupling of the atom with the most spin changed by up to 7% in a cell twice as large (5 centres, in SiC, AlN, Si₃N₄ and HfO₂), by up to 3% with a higher cutoff and finer grids (9 centres), and by under 1% when relaxed further (10). In the first two of those tests, weaker couplings changed by up to 11% and 6%. All of those were at the Γ point. For five more centres in smaller cells of InGaZnO₄, In₂O₃ and ZnO, three of them at a mean-value point, the higher cutoff and finer grids changed none by over 4%. In narrower gaps the spin reaches further, and the errors are larger: for Se⁺ in Si, in PBEsol, 512 sites on a mesh changed the nearest Si's coupling by about 20%, and a weaker one by over a factor of two. Each PAW file was tested on a few small radicals or free ions, against all-electron X2C in PySCF in the same functional, with the coupling's operator by our own code. Each isotope below has VASP's error in a for the worst test with s-like spin, and for the worst with pure p or d spin, whose a comes from polarisation alone, where there was such a test. Those errors are percentages of the all-electron HSE06 value, and a positive one lies on the side away from zero. With p or d spin, much of r²SCAN's and PBEsol's difference from HSE06 in a is this error in the core's treatment, so b and the atoms' spins compare the functionals more fairly. The field gradients weren't tested in that way. Quadrupole couplings of B, Zn, Ga, Ge and In may be somewhat off. Searching 61 defects again, with three times the random moves, found a lower state at 7 of their 183 stable charges (4%).", "definitions": "Couplings are for H = S·A·I, with the state's whole spin S, and include the sign of the isotope's magnetic moment. The isotropic part a is the contact term. The axial part b is half of the dipolar principal value of largest size, so an axial tensor has a + 2b along its axis and a − b across it. At g = 2, 28.0 MHz splits a line by 1 mT. Vzz is the electric field gradient's principal value of largest size, and η is |Vxx − Vyy|/|Vzz|. In the methods other than HSE06, b and Vzz are from the principal values whose axes lie nearest to HSE06's. An atom's spin is the net spin, in electrons, of all the space that is nearer to it than to any other atom, so a vacancy's is shared among its neighbours. The parts by angular momentum are those within its PAW sphere, which misses much of a diffuse orbital and can take in some of a neighbour's. Places are in Å from the defect's middle. They and the axes are in the Cartesian frame of the primitive cell below. A small v is a vacancy.", "notes": ["The quadrupole coupling of Li may be somewhat too large. "], "structure_in_HSE06": {"in_words": "One H lies between the sites, with 1 O at 0.99 Å. One Li lies 0.33 Å from a 5-fold site of Zn, with 1 H at 1.82 Å and 5 O at 1.85 to 2.21 Å. Those two atoms are 1.82 Å apart.", "atoms_as_element_x_y_z_spin": ["H -0.01 0.74 -0.53 0.00", "Li 0.01 -0.74 0.53 -0.01", "O 0.02 1.28 0.31 0.00", "O -0.11 -0.50 -1.66 0.04", "O 1.68 -1.51 0.69 0.00", "O -1.81 -1.60 0.43 0.79", "O -0.01 -0.50 2.55 0.01", "Ga 1.64 2.30 0.28 0.00", "In -0.06 1.35 -2.85 0.00", "Zn -1.73 2.30 0.22 0.00", "O 1.64 2.31 -1.66 0.00", "O -1.72 2.28 -1.77 0.00", "Ga 1.64 -1.50 2.76 0.00"]}, "spin_on_all_atoms_by_element": {"HSE06": {"Ga": -0.02, "H": 0.0, "In": 0.0, "Li": -0.01, "O": 1.02, "Zn": 0.01}, "DD-PBE0": {"Ga": -0.02, "H": 0.0, "In": 0.0, "Li": -0.01, "O": 1.02, "Zn": 0.01}, "r²SCAN": {"Ga": -0.02, "H": 0.0, "In": -0.01, "Li": -0.01, "O": 0.98, "Zn": 0.05}, "PBEsol": {"Ga": -0.01, "H": 0.0, "In": 0.0, "Li": 0.0, "O": 0.94, "Zn": 0.08}}, "isotopes": {"⁷Li": {"I": "3/2", "γ/2π_MHz/T": 16.548, "Q_barn": -0.04, "natural_abundance_percent": 92.41, "tests_on_radicals": {"with s-like spin": {"all_electron_a_in_HSE06_MHz": 385, "VASP's_error_percent": {"HSE06": -5, "r²SCAN": -7, "PBEsol": -4}}}}, "¹H": {"I": "1/2", "γ/2π_MHz/T": 42.577, "natural_abundance_percent": 99.9885, "tests_on_radicals": {"with s-like spin": {"all_electron_a_in_HSE06_MHz": 1440, "VASP's_error_percent": {"HSE06": 0, "r²SCAN": 1, "PBEsol": 0}}}}, "¹⁷O": {"I": "5/2", "γ/2π_MHz/T": -5.774, "Q_barn": -0.0256, "natural_abundance_percent": 0.038, "tests_on_radicals": {"with s-like spin": {"all_electron_a_in_HSE06_MHz": -275, "VASP's_error_percent": {"HSE06": 3, "r²SCAN": 15, "PBEsol": 6}}, "with pure p spin": {"all_electron_a_in_HSE06_MHz": -58.8, "VASP's_error_percent": {"HSE06": 5, "r²SCAN": 69, "PBEsol": 19}}, "VASP's_error_in_b_in_HSE06_percent": 2}}, "⁶⁹Ga": {"I": "3/2", "γ/2π_MHz/T": 10.248, "Q_barn": 0.171, "natural_abundance_percent": 60.108, "tests_on_radicals": {"with s-like spin": {"all_electron_a_in_HSE06_MHz": 1783, "VASP's_error_percent": {"HSE06": -1, "r²SCAN": -3, "PBEsol": 0}}, "with pure p spin": {"all_electron_a_in_HSE06_MHz": -310, "VASP's_error_percent": {"HSE06": 22, "r²SCAN": 31, "PBEsol": 5}}, "VASP's_error_in_b_in_HSE06_percent": -2}}, "¹¹⁵In": {"I": "9/2", "γ/2π_MHz/T": 9.386, "Q_barn": 0.77, "natural_abundance_percent": 95.71, "tests_on_radicals": {"with s-like spin": {"all_electron_a_in_HSE06_MHz": 3007, "VASP's_error_percent": {"HSE06": -3, "r²SCAN": 0, "PBEsol": 1}}, "with pure p spin": {"all_electron_a_in_HSE06_MHz": -489, "VASP's_error_percent": {"HSE06": -3, "r²SCAN": 2, "PBEsol": -2}}, "VASP's_error_in_b_in_HSE06_percent": 0}}, "⁶⁷Zn": {"I": "5/2", "γ/2π_MHz/T": 2.669, "Q_barn": 0.122, "natural_abundance_percent": 4.1, "tests_on_radicals": {"with s-like spin": {"all_electron_a_in_HSE06_MHz": 577, "VASP's_error_percent": {"HSE06": -2, "r²SCAN": -1, "PBEsol": 0}}, "VASP's_error_in_b_in_HSE06_percent": 3}}}, "about_the_shells": "No symmetry was imposed on the runs. The approximate point group has those of the crystal's operations that keep the nearby atoms within 0.07 Å (0.2 Å in a flexible network, if its bonds match), and the main spins and their couplings within 15%, in HSE06 or on a mesh if one was run. Spins and tensors are averaged over it, since the supercell and its k-point often have less symmetry than the defect. Where they split like nuclei by more than that, the group found is too low. A shell is the nuclei of one element that lie about as far from the defect's middle and whose principal values match within about 5% of the largest, by symmetry or by chance. Its values are their mean, and its place, neighbours and axis are those of one of them. Only the defect's own atoms, those with the most spin and the most strongly coupled are given, and none that lies nearly as close to the defect's image in the next cell. The values are for one frozen structure, whose spin can be gathered on fewer atoms than ESR finds. A real centre that hops or tunnels between like distortions shows their average, and one on another of the host's sites may differ.", "approximate_point_group": "C1", "shells": [{"nucleus": "⁷Li", "count": 1, "role": "the defect's own", "place_Å": "0.01 -0.74 0.53", "from_the_nearest_atom_with_the_most_spin_Å": 2.01, "neighbours": "1 H at 1.82 Å and 5 O at 1.85 to 2.21 Å", "spin_on_each_atom": {"HSE06": -0.005, "DD-PBE0": -0.005, "r²SCAN": -0.005, "PBEsol": -0.003}, "spin_in_its_sphere_in_HSE06": {"p": -0.001}, "isotropic_a_MHz": {"HSE06": -3.15, "DD-PBE0": -3.16, "PBEsol": -1.75}, "axial_b_MHz": {"HSE06": 2.47, "DD-PBE0": 2.49, "r²SCAN": 1.73, "PBEsol": 1.25}, "principal_values_in_HSE06_MHz": [-6.04, -5.2, 1.8], "axis_of_b_in_HSE06": "0.90 0.43 0.07", "quadrupole_coupling_eQVzz/h_MHz": {"HSE06": -0.2, "DD-PBE0": -0.2, "r²SCAN": -0.19, "PBEsol": -0.19}, "η_in_HSE06": 0.44}, {"nucleus": "¹H", "count": 1, "role": "the defect's own", "place_Å": "-0.01 0.74 -0.53", "from_the_nearest_atom_with_the_most_spin_Å": 3.1, "neighbours": "1 O at 0.99 Å and 1 Li at 1.82 Å", "spin_on_each_atom": {"HSE06": -0.001, "DD-PBE0": -0.001, "r²SCAN": -0.001, "PBEsol": 0.0}, "isotropic_a_MHz": {"HSE06": 0.01, "DD-PBE0": 0.01, "r²SCAN": -0.18, "PBEsol": -0.2}, "axial_b_MHz": {"HSE06": 1.99, "DD-PBE0": 1.99, "r²SCAN": 1.52, "PBEsol": 1.17}, "principal_values_in_HSE06_MHz": [3.98, -2.65, -1.31], "axis_of_b_in_HSE06": "0.56 0.81 -0.17"}, {"nucleus": "¹⁷O", "count": 1, "role": "the one with the most spin in HSE06", "place_Å": "-1.81 -1.60 0.43", "neighbours": "2 Ga at 1.97 to 1.98 Å and 1 Li at 2.01 Å", "spin_on_each_atom": {"HSE06": 0.788, "DD-PBE0": 0.791, "r²SCAN": 0.573, "PBEsol": 0.414}, "spin_in_its_sphere_in_HSE06": {"s": 0.012, "p": 0.646}, "isotropic_a_MHz": {"HSE06": -52.3, "DD-PBE0": -51.4, "r²SCAN": -72.2, "PBEsol": -18.6}, "core's_part_of_a_in_HSE06_MHz": 104, "axial_b_MHz": {"HSE06": -121, "DD-PBE0": -122, "r²SCAN": -89.2, "PBEsol": -62.2}, "principal_values_in_HSE06_MHz": [-295, 70.0, 68.0], "axis_of_b_in_HSE06": "-0.13 -0.10 0.99", "quadrupole_coupling_eQVzz/h_MHz": {"HSE06": -12.1, "DD-PBE0": -12.2, "r²SCAN": -7.22, "PBEsol": -3.54}, "η_in_HSE06": 0.43}, {"nucleus": "⁶⁹Ga", "count": 1, "place_Å": "-1.73 -3.56 0.29", "from_the_nearest_atom_with_the_most_spin_Å": 1.97, "neighbours": "5 O at 1.85 to 2.11 Å", "spin_on_each_atom": {"HSE06": -0.01, "DD-PBE0": -0.01, "r²SCAN": -0.009, "PBEsol": -0.005}, "spin_in_its_sphere_in_HSE06": {"s": -0.004, "p": -0.008, "d": -0.001}, "isotropic_a_MHz": {"HSE06": -62.4, "DD-PBE0": -61.8, "r²SCAN": -56.0, "PBEsol": -45.1}, "axial_b_MHz": {"HSE06": -1.04, "DD-PBE0": -1.03, "r²SCAN": -1.08, "PBEsol": -0.65}, "principal_values_in_HSE06_MHz": [-64.5, -62.3, -60.4], "quadrupole_coupling_eQVzz/h_MHz": {"HSE06": 23.9, "DD-PBE0": 24.0, "r²SCAN": 18.8, "PBEsol": 16.1}, "η_in_HSE06": 0.59}, {"nucleus": "⁶⁹Ga", "count": 1, "place_Å": "-3.47 -0.54 0.29", "from_the_nearest_atom_with_the_most_spin_Å": 1.98, "neighbours": "5 O at 1.85 to 2.10 Å", "spin_on_each_atom": {"HSE06": -0.01, "DD-PBE0": -0.01, "r²SCAN": -0.008, "PBEsol": -0.005}, "spin_in_its_sphere_in_HSE06": {"s": -0.004, "p": -0.008, "d": -0.001}, "isotropic_a_MHz": {"HSE06": -61.2, "DD-PBE0": -60.7, "r²SCAN": -53.9, "PBEsol": -42.5}, "axial_b_MHz": {"HSE06": -1.0, "DD-PBE0": -0.99, "r²SCAN": -1.06, "PBEsol": -0.62}, "principal_values_in_HSE06_MHz": [-63.2, -61.0, -59.4], "quadrupole_coupling_eQVzz/h_MHz": {"HSE06": 23.8, "DD-PBE0": 23.9, "r²SCAN": 18.7, "PBEsol": 15.9}, "η_in_HSE06": 0.54}, {"nucleus": "¹⁷O", "count": 1, "place_Å": "-1.75 -3.39 2.39", "from_the_nearest_atom_with_the_most_spin_Å": 2.65, "neighbours": "2 Ga at 1.91 to 2.11 Å and 2 Zn at 1.97 to 2.02 Å", "spin_on_each_atom": {"HSE06": 0.056, "DD-PBE0": 0.056, "r²SCAN": 0.058, "PBEsol": 0.049}, "spin_in_its_sphere_in_HSE06": {"s": 0.001, "p": 0.052}, "isotropic_a_MHz": {"HSE06": -7.98, "DD-PBE0": -7.96, "r²SCAN": -6.23, "PBEsol": -0.92}, "core's_part_of_a_in_HSE06_MHz": 8.61, "axial_b_MHz": {"HSE06": -10.4, "DD-PBE0": -10.3, "r²SCAN": -10.5, "PBEsol": -8.38}, "principal_values_in_HSE06_MHz": [-28.7, 2.41, 2.35], "axis_of_b_in_HSE06": "-0.09 0.83 -0.54", "quadrupole_coupling_eQVzz/h_MHz": {"HSE06": -2.34, "DD-PBE0": -2.34, "r²SCAN": -2.15, "PBEsol": -1.97}, "η_in_HSE06": 0.69}, {"nucleus": "¹¹⁵In", "count": 1, "place_Å": "-0.06 1.35 -2.85", "from_the_nearest_atom_with_the_most_spin_Å": 4.75, "neighbours": "6 O at 2.14 to 2.29 Å and 1 H at 2.41 Å", "spin_on_each_atom": {"HSE06": 0.0, "DD-PBE0": 0.0, "r²SCAN": 0.0, "PBEsol": 0.0}, "spin_in_its_sphere_in_HSE06": {"s": -0.001, "d": 0.001}, "isotropic_a_MHz": {"HSE06": -23.3, "DD-PBE0": -22.4, "r²SCAN": -43.6, "PBEsol": -34.6}, "axial_b_MHz": {"HSE06": 0.56, "DD-PBE0": 0.56, "r²SCAN": 0.76, "PBEsol": 0.83}, "principal_values_in_HSE06_MHz": [-24.0, -23.8, -22.2], "axis_of_b_in_HSE06": "0.29 0.75 -0.59", "quadrupole_coupling_eQVzz/h_MHz": {"HSE06": 200, "DD-PBE0": 200, "r²SCAN": 189, "PBEsol": 190}, "η_in_HSE06": 0.45}, {"nucleus": "⁶⁷Zn", "count": 1, "place_Å": "-1.68 -1.50 2.96", "from_the_nearest_atom_with_the_most_spin_Å": 2.53, "neighbours": "4 O at 1.93 to 1.98 Å", "spin_on_each_atom": {"HSE06": 0.007, "DD-PBE0": 0.007, "r²SCAN": 0.02, "PBEsol": 0.023}, "spin_in_its_sphere_in_HSE06": {"s": -0.004, "p": -0.005, "d": 0.017}, "isotropic_a_MHz": {"HSE06": -16.7, "DD-PBE0": -16.6, "r²SCAN": -16.8, "PBEsol": -9.78}, "axial_b_MHz": {"HSE06": 1.83, "DD-PBE0": 1.83, "r²SCAN": 3.19, "PBEsol": 3.07}, "principal_values_in_HSE06_MHz": [-18.9, -18.2, -13.1], "axis_of_b_in_HSE06": "-0.06 -0.06 1.00", "quadrupole_coupling_eQVzz/h_MHz": {"HSE06": -5.97, "DD-PBE0": -5.98, "r²SCAN": -5.37, "PBEsol": -5.28}, "η_in_HSE06": 0.18}], "agreement_between_methods": {"about": "Each is against HSE06. The overlap is 1 − Σ|s − s′|/Σ(|s| + |s′|) over all atoms, and is 1 where their spins are the same. The counts and the mean are over the shells above that have a principal value of 5 MHz or more in HSE06, and the mean is of the changes' sizes, in the principal value whose axis lies nearest to that of HSE06's largest. DD-PBE0 has nearly HSE06's share of exact exchange in this host, so their agreement is little test.", "DD-PBE0": {"overlap_of_the_atoms'_spins": 1.0, "shells_with_the_same_sign_of_a": "7 of 7", "same_strongest_shell": true, "mean_change_in_the_largest_principal_value_percent": 1}, "r²SCAN": {"overlap_of_the_atoms'_spins": 0.79, "shells_with_the_same_sign_of_a": "6 of 6", "same_strongest_shell": true, "mean_change_in_the_largest_principal_value_percent": 23}, "PBEsol": {"overlap_of_the_atoms'_spins": 0.61, "shells_with_the_same_sign_of_a": "7 of 7", "same_strongest_shell": true, "mean_change_in_the_largest_principal_value_percent": 38}}, "host_crystal": {"space_group": "P2/m", "primitive_cell_Å": ["6.6346 0.0248 0.0275", "-1.6479 2.8543 0.0000", "1.6985 0.9806 8.6074"], "supercell_matrix": [[-2, -3, 1], [0, 3, -1], [-1, -3, -1]], "nearest_image_Å": 13.2}, "run_times": ["a rough start in PBEsol or PBEsol+U, an HSE06 relaxation, and the couplings in HSE06 and then in the three other methods, in VASP (169 atoms): 7,939 s on 32 vCPUs (AMD EPYC)."]}